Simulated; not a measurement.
{"formula": "MgMn2(BO3)2", "space_group": "R-3", "property": "band gap and magnetic moments under pressure", "method": {"name": "r²SCAN+U (U = 1.7 eV on Mn), from cells of slightly less and more volume with the shape and atoms relaxed, at 0 K", "program": "dft", "known_error": "In our tests of r²SCAN on nine mostly stiff crystals without moments, the gap's dE/d ln V was on average 1.0 eV from the measured one and its dE/dP 7 meV per GPa, though a soft crystal's error per GPa can be many times that, and those tests say nothing of a magnet's slopes."}, "notes": ["The remaining notes are on the crystal's structure and ground state.", "In our tests on oxides of divalent Mn or Ni, the gap in r²SCAN with a U was mostly too narrow, by up to 1.8 eV.", "r²SCAN+U can choose the wrong magnetic order, or give one to a crystal that really has none."], "caution": "The crystal's structure or ground state is in some doubt; see the notes after the results.", "structure": {"cell": {"a": 4.861, "c": 15.802}, "sites": [["Mg", "3a", 0, 0, 0], ["Mn", "6c", 0, 0, 0.1933], ["B", "6c", 0, 0, 0.4146], ["O", "18f", 0.0303, 0.4054, 0.2499]], "relaxed_in": "r²SCAN+U (U = 1.7 eV on Mn)", "starting_structure": "a calculated one from the Alexandria database"}, "values": {"gap_slope_with_pressure_meV_per_GPa": 25.2, "gap_slope_with_log_volume_eV": -3.31, "least_direct_gap_slope_with_log_volume_eV": -2.73, "log_moment_slope_with_log_volume": 0.1, "hydrostatic_bulk_modulus_GPa": 131}, "ground_state": {"method": "r²SCAN+U", "program": "dft", "energy_above_hull_meV_per_atom": 8, "band_gap_eV": 3.89, "magnetic_order": "antiferromagnetic"}, "notes_on_the_results": {"notes": ["With 2% less and more volume (steps of 0.02 in ln V), and the shape and atoms relaxed, in the same magnetic order, the pressure changes by +2.75 and −2.50 GPa, which is a bulk modulus of 131 GPa. Each 1% of volume changes a by 0.22% and c by 0.55%.", "The r²SCAN+U gap changes by +65 meV when squeezed and by −68 meV when stretched, so dE/d ln V is −3.31 eV and dE/dP is 25.2 meV per GPa.", "The least direct gap changes by +54 meV when squeezed and by −56 meV when stretched, so its dE/d ln V is −2.73 eV and its dE/dP is 20.8 meV per GPa.", "The integral of the spin density's size, which is 0.87 μB per atom, changes by −0.20% when squeezed and by +0.20% when stretched, so d ln m/d ln V is 0.10.", "The remaining notes are on the crystal's structure and ground state.", "The crystal's relaxation moved far from the starting structure.", "The crystal's relaxation began in space group P-1 with 11 atoms in the primitive cell, and ended within 0.03 Å of the higher symmetry of space group R-3."]}, "run_times": {"this_property": ["r²SCAN+U relaxation in a fixed cell, 5 runs (11 atoms, 432 k-points, spin-polarised): from 12 s (1 step) to 27 s (5 steps) on 16 vCPUs (AMD EPYC), summing to 91 s.", "r²SCAN+U single point with band energies, 3 runs (11 atoms, 432 k-points, bands at 51 k-points, spin-polarised): 11 to 12 s each on 16 vCPUs (AMD EPYC), summing to 34 s.", "Together these used 33 vCPU-minutes."]}}